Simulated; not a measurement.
{"formula": "SrMgZnF6", "space_group": "P-31c", "property": "point defect", "of": {"defect": "Mg on Zn's site"}, "method": {"name": "r²SCAN supercell at one k-point, searched from several starting structures in PBEsol, corrected for its size, and set against HSE06's band edges", "program": "VASP 6.6.1, with our DFT code for the band edges and the permittivity, and pydefect 0.10.1 for the correction"}, "notes": ["Charges from +2 to −2 were calculated, in a supercell of 72 atoms whose images lie 10.4 Å apart. There, at one mean-value k-point, away from Γ, VASP relaxed 14 defect structures with PBEsol, and then, with r²SCAN, the best at each charge that the defect held. A relaxation stops, often at its first step in the second functional, once it is predicted to gain under 4 meV more in the first or 8 meV in the second, and that gain is counted. One that runs out of steps may have up to 50 meV left. The size correction (after Kumagai and Oba) uses a static permittivity of 6.3 to 7.4 by axis.", "An electron that might trap itself beside it wasn't sought. Only the nearest neighbours are listed, so longer bonds may be left out.", "The remaining notes are on the crystal's structure and ground state.", "The gap of a halide in r²SCAN is typically 25 to 35% too narrow, by our tests."], "caution": "Some of these results are doubtful; see the notes after them.", "values": {"stable_charges": null, "transition_levels": null, "formation_energy_with_fermi_level_at_valence_band_top_eV": null, "formation_energy_with_fermi_level_in_mid_gap_eV": null}, "structure": {"cell": {"a": 5.268, "c": 10.397}, "sites": [["Sr", "2b", 0, 0, 0], ["Mg", "2c", "1/3", "2/3", 0.25], ["Zn", "2d", "2/3", "1/3", 0.25], ["F", "12i", 0.0065, 0.3696, 0.1439]], "relaxed_in": "r²SCAN", "starting_structure": "a calculated one from the Alexandria database"}, "ground_state": {"method": "r²SCAN", "program": "our DFT code", "energy_above_hull_meV_per_atom": 17, "magnetic_order": "none"}, "notes_on_the_results": {"notes": ["The band edges are HSE06's, by our DFT code, 7.9 eV apart. Aligned by the mean electrostatic potential, HSE06's valence-band top lies 1.34 eV below r²SCAN's, and its conduction-band bottom 0.42 eV above r²SCAN's, whose gap is 6.10 eV with the supercell's settings. Unless it is said below, a deep level stays put while those edges move, so its depth changes by that edge's shift.", "The defect's levels aren't settled, since at a charge of +2 a run didn't finish or didn't settle.", "The study goes on without counting those runs of the defect, so none of the numbers below is settled. That leaves no calculated state at a charge of +2, though one there may be stable. It may lie far lower, so any formation energy below may be far too high, and any charge beyond those that were calculated is a guess. As the Fermi level rises through the gap, the defect's charge goes from +1 to 0. (+1/0) lies 0.80 eV above the valence-band top and 7.06 eV below the conduction-band bottom: its hole traps itself on a pair of F that were 2.56 Å apart. That comes from the closed shell's own orbital, counted from the band edge, which avoids the self-interaction that spreads such a carrier. This level moves with that edge, so HSE06's shift is no part of its depth. This study doesn't try the perfect crystal, which may trap a hole as deeply by itself.", "At a charge of 0, it has 6 F at 1.99 Å, where Zn had 6 F at 2.03 Å. At a charge of +1 the defect has the trapped hole. It is shared by two F, which close from 2.56 to 1.99 Å and hold 49% of its orbital each.", "Formation energy, not settled: −0.09 eV with the Fermi level in mid-gap (−0.89 eV at the valence-band top and −0.09 eV at the conduction-band bottom), under the conditions of growth that favour the defect most, with chemical potentials, counted from the elements at 0 K, of −3.73 eV for Mg and 0.00 eV for Zn, in equilibrium with solid MgF₂ from the Materials Project and solid ZnF₂ from the Materials Project. Where the energy is below zero, the defect would form until it had moved the Fermi level. These energies put the crystal 17 meV per atom above its competing phases of other formulas, which is within the functional's error, so it is taken as level with them, which narrows the chemical potentials' range or fixes them.", "At a charge of +1 the defect can capture an electron from the conduction-band bottom, which frees 7.06 eV. Its luminescence isn't settled, since its levels aren't, so these numbers are only for information. The atoms then move, by 3.7 amu^½ Å in mass-weighted distance, and give 2.82 eV to phonons, so the emission peaks at 4.24 eV. Of that relaxation, 0.65 eV is the correction for the cell's size, mostly for the ions' polarisation beyond it. The motion and its forces are only those within the cell. By the forces that set off that motion, the phonons' mean energy is 56 meV, and so the Huang–Rhys factor is 51. That makes the band 0.93 eV wide at half its height in the cold, and 1.05 eV at 300 K. The two states' parabolas cross 1.6 eV up, which is the classical barrier to capture without light. Any error in HSE06's gap passes into these energies.", "At a charge of +2 at least one starting structure didn't settle, or rearranged the whole cell, and is left out."], "on_the_method": {"known_error": "This sort of defect wasn't checked systematically, but donors' levels deeper than 0.1 eV were 0.4 eV from measured ones on average, and anion vacancies' 0.6 eV; formation energies were 0.5 eV off for Schottky and Frenkel pairs, nearly all in halides, and a like calculation of neutral oxygen vacancies was 0.8 eV off."}}, "run_times": {"this_property": ["Our DFT code, r²SCAN single point (18 atoms, 48 k-points): 7 s on 4 vCPUs (Intel Xeon).", "Our DFT code, HSE06 single point with band energies (18 atoms, 32 k-points, bands at 1 k-point): 26 s on 16 vCPUs (AMD EPYC).", "Our DFT code, r²SCAN single point with band energies (18 atoms, 75 k-points, bands at 4 k-points): 9 s on 4 vCPUs (Intel Xeon).", "Our DFT code, r²SCAN DFPT Γ-point phonons, permittivity and Born charges with their ground state (18 atoms, 48 k-points, further k-points of its own for the field's response): 34 s on 16 vCPUs (AMD EPYC).", "pydefect, finite-size charge corrections, 14 runs: 2 to 5 s each on 4 vCPUs (AMD EPYC), summing to 48 s.", "Its runs, timed or not, include those on the perfect crystal, and any on an element, but not those behind its hull of competing phases."]}}